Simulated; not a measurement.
{"formula": "CaAu2F8", "space_group": "I422", "property": "electric field gradients and quadrupole couplings", "method": {"name": "r²SCAN", "program": "dft", "known_error": "These runs use's own PAW data, which differ from the ground state's."}, "notes": ["The gradients are for atoms at rest. Vzz is the tensor's principal value of largest size. A coupling is the size of eQVzz/h, for the isotope's tabulated quadrupole moment Q (Stone, IAEA, INDC(NDS)-0833, 2021).", "Spin–orbit coupling is left out, which can move the gradients at and beside Au. In our tests it moved some heavy elements' by next to nothing, and Bi's in Bi₂Se₃ by over half.", "The remaining notes are on the crystal's structure and ground state.", "In our tests on compounds of Rh, Ir, Pd, Pt or Au with oxygen or a halogen, the gap in r²SCAN was typically 30 to 50% narrower than HSE06's, which may itself be too wide."], "caution": "The crystal's structure or ground state is in some doubt; see the notes after the results.", "values": {"sites": {"Ca": {"Vzz_1e21_V_per_m2": 1.24, "asymmetry": 0.0, "isotope": "43Ca", "quadrupole_coupling_size_MHz": 1.23, "highest_NQR_line_MHz": 0.263}, "Au": {"Vzz_1e21_V_per_m2": -24.9, "asymmetry": 0.03, "Vzz_axis": "at right angles to c", "isotope": "197Au", "quadrupole_coupling_size_MHz": 330, "highest_NQR_line_MHz": 165}, "F": {"Vzz_1e21_V_per_m2": 21.9, "asymmetry": 0.07}}}, "structure": {"cell": {"a": 5.62, "c": 10.505}, "sites": [["Ca", "2a", 0, 0, 0], ["Au", "4d", 0, 0.5, 0.25], ["F", "16k", 0.1642, 0.3173, 0.8793]], "relaxed_in": "r²SCAN", "starting_structure": "a calculated one, made by putting other elements into a structure from the Materials Project or the Crystallography Open Database and relaxing it with the learned potential PET-OMat"}, "ground_state": {"method": "r²SCAN", "program": "dft", "energy_above_hull_meV_per_atom": 15, "magnetic_order": "none"}, "notes_on_the_results": {"notes": ["Among the atoms of Au, Vzz lies along 2 different directions.", "By Löwdin's projections in the DFT code, Au's d orbitals hold 8.82 electrons, and dxy + dx²−y² − (dxz + dyz)/2 − dz² is −0.92, with z along the axis of Vzz. These counts move charge from anions to cations, so they compare only between sites with like neighbours, and to about 0.03 electron. A positive imbalance makes Vzz more positive, but uneven p orbitals, which aren't counted, often outweigh it.", "The gradient at Au is less sure than the known error says. Those of linear gold(I) were 11 to 38% too small, and those of square-planar gold(III) up to 1.9 mm/s off, most of all where the measured one is near zero.", "The remaining notes are on the crystal's structure and ground state.", "The crystal lies 15 meV per atom above another structure of this formula, one built by analogy with a form of CdAu₂F₈, in space group P4/mcc."]}, "run_times": {"this_property": ["r²SCAN single point with electric field gradients (11 atoms, 245 k-points): 18 s on 4 vCPUs (Intel Xeon).", "r²SCAN single point (11 atoms, 245 k-points): 14 s on 4 vCPUs (AMD EPYC).", "Together these used 2.1 vCPU-minutes."]}}